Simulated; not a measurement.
{"formula": "Rb4BrClF2", "space_group": "Imma", "property": "spin–orbit splittings at the band edges", "method": {"name": "r²SCAN with spin–orbit coupling", "program": "dft", "known_error": "In our tests on 11 semiconductors with no atom heavier than tellurium, r²SCAN's split-off energies were typically 5% under the measured ones (in Carrier and Wei, arXiv:cond-mat/0403409), while its gaps are usually too narrow, and its spin splittings have had only one test against measurement (Sakano et al., arXiv:1205.3005)."}, "notes": ["The bands, and so the gap, were made self-consistent with spin–orbit coupling, with no atom moved.", "The crystal has an inversion, which with time reversal keeps every level twofold, so no band's spins are split.", "The remaining notes are on the crystal's structure and ground state.", "The gap of a halide in r²SCAN+rVV10 is typically 25 to 35% too narrow, by our tests."], "structure": {"cell": {"a": 8.641, "b": 8.67, "c": 12.242}, "sites": [["Rb", "8h", 0, 0.0358, 0.7361], ["Rb", "8i", 0.2228, 0.25, 0.5177], ["Br", "4c", 0.25, 0.25, 0.25], ["Cl", "4a", 0, 0, 0], ["F", "4b", 0, 0, 0.5], ["F", "4d", 0.25, 0.25, 0.75]], "relaxed_in": "r²SCAN+rVV10", "starting_structure": "a calculated one from the Alexandria database"}, "values": {"r²SCAN_gap_without_the_coupling_eV": 5.11, "r²SCAN_gap_with_the_coupling_eV": 5.04, "valence_top_at": "Γ", "conduction_bottom_at": "Γ", "valence_spin_splitting_meV": 0, "valence_spin_splitting_coefficient_α_eV_Å": 0, "conduction_spin_splitting_meV": 0, "conduction_spin_splitting_coefficient_α_eV_Å": 0}, "ground_state": {"method": "r²SCAN+rVV10", "program": "dft", "energy_above_hull_meV_per_atom": 49, "magnetic_order": "none"}, "notes_on_the_results": {"notes": ["Without the coupling, neither edge is a threefold level that lies clear of the other bands, so no split-off energy is given."]}, "run_times": {"this_property": ["r²SCAN single point, 2 runs (16 atoms): 15 s (3×3×3 k-mesh) and 56 s (108 k-points) on 4 vCPUs (Intel Xeon).", "r²SCAN single point with band energies (16 atoms, 3×3×3 k-mesh, bands at 55 k-points): 9 s on 16 vCPUs (AMD EPYC).", "r²SCAN single point with band energies (16 atoms, 3×3×3 k-mesh, bands at 4 k-points): 15 s on 4 vCPUs (Intel Xeon).", "r²SCAN+SOC single point with band energies (16 atoms, 3×3×3 k-mesh, with a search for the band edges over many further k-points): 17 s on 16 vCPUs (Intel Xeon).", "Together these used 13 vCPU-minutes."]}}